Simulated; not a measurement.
{"formula": "HoNiC2", "space_group": "Amm2", "property": "Bader charges", "method": {"name": "r²SCAN, with Bader's analysis of the density", "program": "our DFT code", "known_error": "In our tests on ten compounds of lanthanides with 4f in the core, our DFT code's charge on the lanthanide was 0.03 to 0.08 e higher than VASP's, and no other element's differed by more."}, "notes": ["A Bader charge is not an oxidation state: in a salt it's usually smaller, and in an alloy it also counts how the atoms share the space.", "Our own script averages the atoms' charges, and gives any maximum of the density on a bond between two like atoms of a non-metal or metalloid to those atoms.", "Electrons between the atoms, as in an electride, count as an atom's unless the density has a maximum there.", "The remaining notes are on the crystal's structure and ground state.", "Ho is calculated as trivalent, with its 4f electrons held in the core, so their moment and levels are left out. Its PAW file is pslibrary's, regenerated with an added f projector that was set by agreement with VASP."], "values": {"mean_charges_e": {"Ho": 1.8, "Ni": 0.11, "C": -0.96}, "mean_basin_volumes_Å3": {"Ho": 14.1, "Ni": 12.2, "C": 10.6}}, "structure": {"cell": {"a": 3.558, "b": 4.472, "c": 5.96}, "sites": [["Ho", "2a", 0, 0, 0], ["Ni", "2b", 0.5, 0, 0.3906], ["C", "4e", 0.5, 0.153, 0.7001]], "relaxed_in": "r²SCAN", "starting_structure": "a measured one from the Crystallography Open Database"}, "ground_state": {"method": "r²SCAN", "program": "our DFT code", "energy_above_hull_meV_per_atom": 0, "magnetic_order_without_4f_moments": "none"}, "run_times": {"this_property": ["Our DFT code, r²SCAN single point with Bader charges (4 atoms, 4,500 k-points): 33 s on 4 vCPUs (AMD EPYC)."]}}